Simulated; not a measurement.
{"formula": "Ca3Y2Sb3O14", "space_group": "C2/m", "property": "magnetic moments under pressure", "method": {"name": "r²SCAN, from cells of slightly less and more volume with the shape and atoms relaxed, at 0 K", "program": "dft", "known_error": "In our tests of r²SCAN on three strongly magnetic metals, the net moment's fall with pressure was within 12% of the measured one in two of them, but three times too small in YFe₂, and in 29 crystals whose d ln m/d ln V was 1 or more, another meta-GGA found no magnetic order in half, and typically differed by a factor of two in the rest."}, "notes": ["The values leave out spin–orbit coupling.", "The remaining notes are on the crystal's structure and ground state.", "Without a U, r²SCAN can turn an insulating oxide or halide with moments into a metal.", "r²SCAN can give a metal moments that are too large, or that the real one lacks, and can choose the wrong order."], "caution": "The crystal's structure or ground state is in some doubt; see the notes after the results.", "values": {"log_moment_slope_with_log_volume": 0.18, "hydrostatic_bulk_modulus_GPa": 143}, "structure": {"cell": {"a": 12.803, "b": 7.421, "c": 7.33, "beta": 124.38}, "sites": [["Ca", "2a", 0, 0, 0], ["Ca", "2b", 0, 0.5, 0], ["Ca", "2c", 0, 0, 0.5], ["Y", "4f", 0.25, 0.25, 0.5], ["Sb", "2d", 0, 0.5, 0.5], ["Sb", "4e", 0.25, 0.25, 0], ["O", "4i", 0.1282, 0, 0.3892], ["O", "4i", 0.187, 0, 0.9117], ["O", "4i", 0.3956, 0, 0.6179], ["O", "8j", 0.1088, 0.2977, 0.6884], ["O", "8j", 0.1435, 0.2654, 0.1121]], "relaxed_in": "r²SCAN", "starting_structure": "a guess, made by putting other elements into another crystal's structure, and relaxing or resizing it with learned potentials"}, "ground_state": {"method": "r²SCAN", "program": "dft", "energy_above_hull_meV_per_atom": 54, "magnetic_order": "ferromagnetic"}, "notes_on_the_results": {"notes": ["With 2% less and more volume (steps of 0.02 in ln V), and the shape and atoms relaxed, in the same magnetic order, the pressure changes by +2.98 and −2.73 GPa, which is a bulk modulus of 143 GPa. Each 1% of volume changes a by 0.49%, b by 0.24% and c by 0.41%, and the angles too.", "The integral of the spin density's size, which is 0.05 μB per atom, changes by −0.35% when squeezed and by +0.35% when stretched, so d ln m/d ln V is 0.18. The net moment doesn't change.", "The remaining notes are on the crystal's structure and ground state.", "The ground state's Fermi level lies about 0.2 eV below a gap of about 3.3 eV, with 1 hole between them for every 22 atoms. A functional without exact exchange, or a high symmetry, can spread out a carrier that the real crystal traps."]}, "run_times": {"this_property": ["r²SCAN relaxation in a fixed cell, 7 runs (22 atoms, 300 k-points, spin-polarised): from 32 s (1 step) to 76 s (4 steps) on 16 vCPUs (AMD EPYC), summing to 6.4 min."]}}